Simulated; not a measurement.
{"formula": "Cs2Yb2SbP", "space_group": "P4mm", "property": "electric field gradients and quadrupole couplings", "method": {"name": "r²SCAN+rVV10", "program": "dft", "known_error": "In our tests on 74 crystals, 83 quadrupole couplings of various elements lay typically 10% from the measured ones, and within 25% four times in five, though small ones can be far off."}, "notes": ["The gradients are for atoms at rest. Vzz is the tensor's principal value of largest size. A coupling is the size of eQVzz/h, for the isotope's tabulated quadrupole moment Q (Stone, IAEA, INDC(NDS)-0833, 2021). A site's number counts its element's sites in the structure's order.", "Spin–orbit coupling is left out, which can move the gradients at and beside Yb and Sb. In our tests it moved some heavy elements' by next to nothing, and Bi's in Bi₂Se₃ by over half.", "The remaining notes are on the crystal's structure and ground state.", "r²SCAN binds trivalent Yb too weakly, by about 0.6 eV for each Yb atom beyond its usual error, and divalent YbCl₂ by 0.4, in our tests against measurement."], "caution": "Some of these results are doubtful; see the notes after them.", "structure": {"cell": {"a": 5.13, "c": 8.502}, "sites": [["Cs", "1a", 0, 0, 0], ["Cs", "1b", 0.5, 0.5, 0.2549], ["Yb", "2c", 0.5, 0, 0.6504], ["Sb", "1a", 0, 0, 0.4441], ["P", "1b", 0.5, 0.5, 0.8]], "relaxed_in": "r²SCAN+rVV10", "starting_structure": "a calculated one from the Open Quantum Materials Database"}, "values": {"sites": {"Cs1": {"Vzz_1e21_V_per_m2": -2.15, "asymmetry": 0.0, "isotope": "133Cs", "quadrupole_coupling_size_MHz": 0.178, "highest_NQR_line_MHz": 0.038}, "Cs2": {"Vzz_1e21_V_per_m2": -0.76, "asymmetry": 0.0, "isotope": "133Cs", "quadrupole_coupling_size_MHz": 0.063, "highest_NQR_line_MHz": 0.013}, "Yb": {"Vzz_1e21_V_per_m2": null}, "Sb": {"Vzz_1e21_V_per_m2": 7.0, "asymmetry": 0.0, "Vzz_axis": "along c", "isotope": "121Sb", "quadrupole_coupling_size_MHz": 91.9, "highest_NQR_line_MHz": 27.6}, "P": {"Vzz_1e21_V_per_m2": 1.26, "asymmetry": 0.0}}}, "ground_state": {"method": "r²SCAN+rVV10", "program": "dft", "energy_above_hull_meV_per_atom": 93, "magnetic_order": "none"}, "notes_on_the_results": {"notes": ["In 10²¹ V/m², Vzz comes out as −14.4 (asymmetry 0.63) at Yb. That isn't given as a value, since the f shell may be partly filled, and this calculation can't be relied on for which of its orbitals are filled.", "By Löwdin's projections, Sb's p orbital along the axis of Vzz holds 1.25 electrons, and the two across it 1.32 each on average. These counts move charge from anions to cations, so they compare only between sites with like neighbours, and to about 0.03 electron. In our tests an imbalance of under 0.2 electron followed the gradient poorly.", "At Cs1, Cs2 and P, a coarser mesh of k-points may change the gradient by up to a quarter, or by 0.04 × 10²¹ V/m² where it is small.", "The remaining notes are on the crystal's structure and ground state.", "r²SCAN puts ytterbium's filled 4f states too high, which often closes a gap. In that functional the crystal's electrons nearly fill whole bands, so the real one may well be a semiconductor.", "Spin–orbit coupling takes the ground state's density of states at the Fermi level from 0.17 to 10.60 per eV per atom. So large a change may come from a sharp peak, and is then unreliable."]}, "run_times": {"this_property": ["r²SCAN+rVV10 single point with electric field gradients (6 atoms, 1,792 k-points): 38 s on 16 vCPUs (Intel Xeon).", "r²SCAN+rVV10 single point with electric field gradients (6 atoms, 810 k-points): 2.0 min on 4 vCPUs (Intel Xeon).", "r²SCAN+rVV10 single point (6 atoms, 384 k-points): 81 s on 4 vCPUs (Intel Xeon).", "Together these used 23 vCPU-minutes."]}}